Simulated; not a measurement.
{"formula": "NiIrAsO6", "space_group": "P-31c", "property": "a calculation that gave no result", "of": {"calculation": "magnetocrystalline anisotropy", "settings": {"functional": "r2SCAN", "self-consistent": false}}, "method": {"name": "magnetocrystalline anisotropy, for the crystal as relaxed in r²SCAN+U (U = 2.4 eV on Ni)", "program": "dft"}, "notes": ["The remaining notes are on the crystal's structure and ground state.", "The magnetic orders were compared without spin–orbit coupling, which is strong on Ir, and can change which is lowest.", "r²SCAN+U can choose the wrong magnetic order, or give one to a crystal that really has none."], "caution": "The crystal's structure or ground state is in some doubt; see the notes after the results.", "structure": {"cell": {"a": 4.964, "c": 8.649}, "sites": [["Ni", "2b", 0, 0, 0], ["Ir", "2c", "1/3", "2/3", 0.25], ["As", "2d", "2/3", "1/3", 0.25], ["O", "12i", 0.0166, 0.3611, 0.6334]], "relaxed_in": "r²SCAN+U (U = 2.4 eV on Ni)", "starting_structure": "a calculated one from the Alexandria database"}, "ground_state": {"method": "r²SCAN+U", "program": "dft", "energy_above_hull_meV_per_atom": 77, "magnetic_order": "ferrimagnetic"}, "notes_on_the_results": {"notes": ["The anisotropy is not settled, since the spins' response to spin–orbit coupling comes out unstable. An unstable response may be the method's fault, or the calculated collinear order may be no minimum.", "The remaining notes are on the crystal's structure and ground state.", "The Ir ions lie on a symmetry axis and, by a rough count from the net moment, may have their d level partly filled, and no run started from a Jahn–Teller distortion that alternates from ion to ion. So r²SCAN+U could have missed a gap that needs such a distortion, or an order of the orbitals or charges.", "The crystal comes out as a metal with its U, which suits insulators: a U favours moments, and an order of charges or orbitals that would open a gap can be missed.", "Spin–orbit coupling takes the ground state's density of states at the Fermi level from 0.14 to 0.11 per eV per atom."]}, "run_times": {"this_calculation": ["r²SCAN single point with force-theorem magnetic anisotropy, stopped by an error, 3 runs (18 atoms, 320 k-points, spin-polarised): 26 to 74 s each on 16 vCPUs (AMD EPYC), summing to 2.3 min."]}}